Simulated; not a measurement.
{"formula": "C15H13ClN2O2S", "space_group": "P-1", "property": "point defect", "of": {"defect": "S vacancy"}, "method": {"name": "DD-RSH-CAM supercell at one k-point, with the atoms held where r²SCAN+rVV10 left them after a search in PBEsol, and corrected for its size", "program": "VASP 6.6.1, with our DFT code for the band gap and the permittivities, and pydefect 0.10.1 for the correction", "known_error": "Seven anion vacancies' levels were 0.2 eV from measured ones on average."}, "notes": ["Charges from +2 to −2 were calculated, in a supercell of 136 atoms whose images lie 11.3 Å apart. There, at one mean-value k-point, away from Γ, VASP relaxed seven defect structures with PBEsol, and then, with r²SCAN+rVV10, the best at each charge that the defect held. A relaxation stops, often at its first step in the second functional, once it is predicted to gain under 4 meV more in the first or 8 meV in the second, and that gain is counted. One that runs out of steps may have up to 50 meV left. The size correction (after Kumagai and Oba) uses a static permittivity of 2.9 to 4.2 by axis.", "In our tests on nine oxides of Zn, Cd or main-group metals, DD-RSH-CAM's gap was always wider than the measured one, by 0.7 eV on average. So this gap may be too wide, and levels may lie nearer one edge or both than is given.", "The remaining notes are on the crystal's structure and ground state.", "In a crystal of molecules, the gap in r²SCAN+rVV10 was typically 35 to 45% narrower than by G₀W₀ in our tests."], "caution": "Some of these results are doubtful; see the notes after them.", "structure": {"cell": {"a": 6.081, "b": 9.97, "c": 11.435, "alpha": 93.91, "beta": 93.88, "gamma": 93.91}, "sites": [["C", "2i", 0.0003, 0.3663, 0.3024], ["C", "2i", 0.001, 0.6531, 0.095], ["C", "2i", 0.0222, 0.7863, 0.2815], ["C", "2i", 0.0585, 0.8861, 0.8179], ["C", "2i", 0.0874, 0.3122, 0.7986], ["C", "2i", 0.1236, 0.2, 0.1644], ["C", "2i", 0.1565, 0.3284, 0.2242], ["C", "2i", 0.1807, 0.7197, 0.6788], ["C", "2i", 0.2041, 0.7128, 0.0706], ["C", "2i", 0.2104, 0.8461, 0.7394], ["C", "2i", 0.2246, 0.8461, 0.2544], ["C", "2i", 0.2447, 0.9888, 0.4296], ["C", "2i", 0.318, 0.8081, 0.1502], ["C", "2i", 0.3467, 0.4242, 0.205], ["C", "2i", 0.3877, 0.405, 0.6821], ["H", "2i", 0.0198, 0.4657, 0.3484], ["H", "2i", 0.0503, 0.1862, 0.6378], ["H", "2i", 0.0921, 0.419, 0.9679], ["H", "2i", 0.0786, 0.9844, 0.8653], ["H", "2i", 0.0845, 0.0281, 0.4081], ["H", "2i", 0.2246, 0.9068, 0.4879], ["H", "2i", 0.2762, 0.6839, -0.0108], ["H", "2i", 0.2967, 0.6883, 0.6161], ["H", "2i", 0.3515, 0.9145, 0.7258], ["H", "2i", 0.3561, 0.0698, 0.4729], ["H", "2i", 0.3705, 0.4806, 0.3828], ["H", "2i", 0.3649, 0.4378, 0.8533], ["H", "2i", 0.4776, 0.8549, 0.1334], ["O", "2i", 0.3418, 0.9443, 0.3256], ["O", "2i", 0.4256, 0.4325, 0.1096], ["N", "2i", 0.2894, 0.3823, 0.7807], ["N", "2i", 0.4265, 0.5045, 0.304], ["S", "2i", 0.3069, 0.341, 0.5452], ["Cl", "2i", 0.3107, 0.1398, 0.0699]], "relaxed_in": "r²SCAN+rVV10", "starting_structure": "a measured one from the Crystallography Open Database"}, "values": {"host_band_gap_eV": 4.51, "stable_charges": [1, 0], "transition_levels": [{"charges": "+1/0", "above_valence_band_eV": 0.41, "below_conduction_band_eV": 4.1}]}, "ground_state": {"method": "r²SCAN+rVV10", "program": "our DFT code", "energy_above_hull_meV_per_atom": 250, "magnetic_order": "none"}, "notes_on_the_results": {"notes": ["VASP then ran DD-RSH-CAM on two of the defect's structures and on the perfect cell, with the atoms held. Those are the states that were stable in r²SCAN or might become so, and the hybrid hasn't tested any other charge. The valence-band top is the perfect cell's highest level, moved by r²SCAN's step from its k-point to the true top, and the gap of 4.5 eV is DD-RSH-CAM's by our DFT code. DD-RSH-CAM's share of exact exchange falls from 100% at short range to 32% at long range, which is the inverse of the crystal's electronic permittivity, and is half way between at 0.4 Å.", "As the Fermi level rises through the gap, the defect's charge goes from +1 to 0. (+1/0) lies 0.41 eV above the valence-band top and 4.10 eV below the conduction-band bottom. No negative state was found to be stable in the gap.", "Counting from the valence-band top, the study from r²SCAN+rVV10's energies, in HSE06's gap of 3.1 eV, has no level in the gap.", "At a charge of 0, its nearest C (at first 1.68 Å away) moves by under 0.05 Å on average. At a charge of +1, with one unpaired electron and 70% of the atoms' spin on one C, its nearest C (at first 1.68 Å away) moves about 0.15 Å outwards.", "At a charge of +1, DD-RSH-CAM leaves a force of 3.0 eV/Å, net of any in the perfect cell, on an atom, so that state might gain up to some tenths of an eV by relaxing."]}, "run_times": {"this_property": ["Our DFT code, r²SCAN DFPT permittivity and Born charges with their ground state (68 atoms, 24 k-points, further k-points of its own for the field's response): 31 s on 16 vCPUs (AMD EPYC).", "Our DFT code, RPA@r²SCAN dielectric matrix at one q-point with its ground state (68 atoms, 2 k-points, 2,871 empty bands, 100 eV screening cutoff): 3.7 min on 16 vCPUs (AMD EPYC).", "Our DFT code, DD-RSH-CAM single point (68 atoms, 16 k-points): 5.0 min on 32 vCPUs (Intel Xeon).", "Our DFT code, DD-RSH-CAM's screened stand-in single point with band energies (68 atoms, 16 k-points, bands at 1 k-point): 12 min on 32 vCPUs (Intel Xeon).", "Our DFT code, r²SCAN single point, 2 runs (68 atoms): 10 s (16 k-points) and 32 s (60 k-points) on 16 vCPUs (Intel Xeon).", "Our DFT code, r²SCAN single point with band energies, 3 runs (68 atoms): from 11 s (32 k-points, bands at 4 k-points) to 22 s (16 k-points, bands at 86 k-points) on 16 vCPUs (AMD EPYC), summing to 47 s.", "Our DFT code, HSE06 single point with band energies (68 atoms, 16 k-points, bands at 1 k-point): 6.8 min on 32 vCPUs (Intel Xeon).", "Our DFT code, r²SCAN DFPT Γ-point phonons, permittivity and Born charges with their ground state (68 atoms, 24 k-points, further k-points of its own for the field's response): 5.5 min on 16 vCPUs (Intel Xeon).", "pydefect, finite-size charge corrections, 8 runs: 2 to 3 s each on 4 vCPUs, summing to 21 s.", "Its runs, timed or not, include those on the perfect crystal, and the semilocal search for the defect's structures."]}}